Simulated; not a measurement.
{"formula": "Ba2Ag2ThSe5", "space_group": "C2/m", "property": "phonon spectrum", "method": {"name": "harmonic phonons by finite displacements in r²SCAN+rVV10", "program": "The DFT code for the forces and phonopy 4.13 for the interpolation, with our own scripts for the force constants and sums", "known_error": "In our tests of r²SCAN on insulators without moments, the highest optical frequency at Γ, without any longitudinal shift, was typically 1.3% from the measured one (91 crystals) and the entropy at 298 K 1.2% (62), with nine in ten within about 6 and 4%, but one soft polar mode was 30% too low."}, "notes": ["The force constants are from frozen waves at 6 distinct wavevectors, on a superlattice that is at least 8 Å across.", "The LO–TO splitting is from Born charges and ε∞ found by perturbation theory with r²SCAN.", "The optical frequencies at Γ are without the shift of the longitudinal modes.", "On a superlattice under 10 Å across the displacements may be off by 5% or more, since it has few of the long waves on which they rest.", "The sums over the modes are given whether or not the crystal survives to each temperature, and leave out anharmonicity and thermal expansion.", "An instability between the calculated wavevectors could be missed, as could a weak one to a uniform strain.", "The Debye temperature is that of a Debye spectrum with the same mean frequency, and can lie far from the usual one, which rests on the sound waves.", "The dispersion's lines are in the reciprocal axes of the conventional cell, and run from Γ up to the wave that doubles the primitive cell. A point with * is interpolated, which is least sure for the lowest branches, and can make a real mode imaginary. At ζ = 0 the longitudinal modes have their shift for that direction. On a superlattice under 10 Å across, a low mode with * can be off by half or more, as one was in our test of HfVGe.", "Wavevectors q are in the reciprocal axes of the conventional cell.", "The vibrations are calculated without spin–orbit coupling, which can shift them with such heavy atoms.", "The remaining notes are on the crystal's structure and ground state.", "r²SCAN+rVV10 puts Cu's and Ag's filled d levels too high, so such a compound's gap is typically 0.6 to 1.1 eV too narrow, and can close."], "structure": {"cell": {"a": 14.374, "b": 4.391, "c": 10.209, "beta": 117.76}, "sites": [["Ag", "4i", 0.4297, 0, 0.6944], ["Ba", "4i", 0.1677, 0, 0.7091], ["Th", "2a", 0, 0, 0], ["Se", "2d", 0, 0.5, 0.5], ["Se", "4i", 0.1684, 0, 0.302], ["Se", "4i", 0.383, 0, 0.0556]], "relaxed_in": "r²SCAN+rVV10", "starting_structure": "a calculated one, made by putting other elements into a structure from the Materials Project or the Crystallography Open Database and relaxing it with the learned potential PET-OMat"}, "values": {"has_imaginary_modes": false, "highest_frequency_cm-1": 206, "optical_frequencies_at_gamma_cm-1": [38, 48, 48, 51, 57, 60, 67, 73, 82, 82, 91, 112, 116, 124, 124, 124, 127, 134, 137, 144, 152, 154, 167, 176, 176, 176, 202], "highest_longitudinal_frequency_at_gamma_cm-1": 206, "frequencies_at_zone_boundary_cm-1": {"q = (0, 0, 1/2)": [24, 27, 33, 34, 42, 50, 56, 56, 59, 61, 73, 79, 82, 93, 115, 115, 118, 122, 125, 133, 135, 148, 150, 152, 155, 174, 175, 176, 191, 205], "q = (1, 0, 0)": [25, 27, 35, 41, 46, 46, 47, 63, 64, 65, 68, 80, 81, 95, 111, 119, 120, 122, 122, 125, 139, 140, 142, 147, 166, 175, 177, 181, 186, 204], "q = (1, 0, 1/2)": [31, 31, 34, 34, 48, 48, 54, 54, 60, 64, 66, 81, 84, 99, 106, 118, 120, 120, 124, 133, 133, 138, 152, 155, 163, 176, 176, 176, 181, 203], "q = (1/2, 1/2, 1/2)": [40, 46, 48, 49, 56, 59, 59, 67, 68, 75, 80, 87, 97, 101, 112, 121, 122, 126, 127, 131, 135, 144, 144, 150, 158, 171, 176, 185, 186, 198], "q = (1/2, 1/2, 0)": [43, 49, 51, 51, 55, 56, 59, 61, 73, 73, 80, 88, 94, 103, 112, 119, 121, 123, 134, 134, 135, 142, 145, 150, 159, 171, 176, 184, 188, 198]}, "dispersion_cm-1": {"(ζ, 0, 0)": {"ζ = 0": [0, 0, 0, 38, 48, 48, 51, 57, 60, 67, 73, 82, 88, 91, 112, 116, 124, 124, 124, 131, 136, 137, 149, 152, 161, 176, 176, 176, 192, 204], "ζ = 1/2*": [22, 27, 35, 35, 39, 50, 54, 59, 62, 64, 70, 76, 81, 102, 106, 118, 122, 122, 123, 130, 138, 141, 143, 151, 163, 175, 177, 177, 190, 204], "ζ = 1": [25, 27, 35, 41, 46, 46, 47, 63, 64, 65, 68, 80, 81, 95, 111, 119, 120, 122, 122, 125, 139, 140, 142, 147, 166, 175, 177, 181, 186, 204]}, "(0, ζ, 0)": {"ζ = 0": [0, 0, 0, 38, 48, 48, 51, 57, 60, 67, 73, 82, 82, 91, 112, 119, 124, 124, 127, 134, 137, 144, 152, 154, 158, 167, 176, 176, 197, 202], "ζ = 1/2*": [42, 48, 48, 51, 55, 59, 60, 62, 71, 73, 79, 88, 94, 103, 112, 118, 123, 125, 132, 134, 136, 141, 146, 149, 159, 170, 176, 184, 187, 198], "ζ = 1": [25, 27, 35, 41, 46, 46, 47, 63, 64, 65, 68, 80, 81, 95, 111, 119, 120, 122, 122, 125, 139, 140, 142, 147, 166, 175, 177, 181, 186, 204]}, "(0, 0, ζ)": {"ζ = 0": [0, 0, 0, 38, 48, 51, 52, 57, 61, 70, 73, 82, 82, 91, 112, 116, 124, 124, 124, 127, 137, 144, 152, 153, 154, 176, 176, 176, 188, 204], "ζ = 1/4*": [15, 16, 27, 37, 42, 50, 54, 57, 61, 65, 74, 80, 82, 92, 112, 117, 119, 123, 125, 131, 136, 146, 150, 154, 154, 175, 175, 176, 190, 205], "ζ = 1/2": [24, 27, 33, 34, 42, 50, 56, 56, 59, 61, 73, 79, 82, 93, 115, 115, 118, 122, 125, 133, 135, 148, 150, 152, 155, 174, 175, 176, 191, 205]}}, "density_of_states": {"bin_width_cm-1": 20, "percent_of_modes": [0, 6, 18, 12, 9, 9, 17, 11, 10, 7, 2]}, "mean_frequency_cm-1": 108, "mean_frequency_by_element_cm-1": {"Ag": 84, "Ba": 80, "Th": 95, "Se": 132}, "debye_temperature_of_the_mean_frequency_K": 208, "widest_gap_cm-1": 0, "zero_point_energy_meV_per_atom": 20.2, "vibrational_free_energy_meV_per_atom": {"50 K": 19, "100 K": 11, "200 K": -18, "298 K": -59, "600 K": -228, "1000 K": -513}, "vibrational_entropy_J_per_K_mol_atoms": {"50 K": 8.2, "100 K": 19.7, "200 K": 35.0, "298 K": 44.6, "600 K": 61.8, "1000 K": 74.5}, "isochoric_heat_capacity_J_per_K_mol_atoms": {"50 K": 12.6, "100 K": 20.0, "200 K": 23.5, "298 K": 24.3, "600 K": 24.8, "1000 K": 24.9}, "isochoric_specific_heat_at_298_K_J_per_g_K": 0.217, "mean_on_site_force_constant_N_per_m": {"Ag": 59, "Ba": 60, "Th": 153, "Se": 90}, "rms_displacement_along_one_axis_at_298_K_Å": {"Ag": 0.14, "Ba": 0.122, "Th": 0.093, "Se": 0.111}, "rms_displacement_along_one_axis_at_0_K_Å": {"Ag": 0.049, "Ba": 0.043, "Th": 0.032, "Se": 0.045}, "rms_displacement_by_axis_at_298_K_Å": {"Ag": {"a": 0.136, "b": 0.138, "c": 0.13}, "Ba": {"a": 0.122, "b": 0.103, "c": 0.15}, "Th": {"a": 0.098, "b": 0.082, "c": 0.099}, "Se": {"a": 0.113, "b": 0.104, "c": 0.118}}}, "ground_state": {"method": "r²SCAN+rVV10", "program": "dft", "energy_above_hull_meV_per_atom": 0, "magnetic_order": "none"}, "notes_on_the_results": {"notes": ["The zone's boundary is listed only where a wave doubles the cell. The softest mode there has 31% of its kinetic energy on Ba, 28% on Se, 24% on Th and 16% on Ag, and moves the atoms mostly along a.", "The spectrum has no gap wider than 6 cm⁻¹."]}, "run_times": {"this_property": ["r²SCAN+rVV10 single point (10 atoms, 128 k-points): 62 s on 4 vCPUs (Intel Xeon).", "r²SCAN+rVV10 single point, 89 runs: from 19 s (10 atoms, 128 k-points) to 2.4 min (20 atoms, 64 k-points) on 16 vCPUs (Intel Xeon), summing to 77 min.", "r²SCAN DFPT permittivity and Born charges with their ground state (10 atoms, 54 k-points, further k-points of its own for the field's response): 5.5 min on 4 vCPUs (Intel Xeon Platinum 8259CL).", "phonopy, phonon spectrum and thermal properties from given force constants (10 atoms): 3 s on 4 vCPUs (AMD EPYC).", "phonopy, phonon density of states from given force constants (10 atoms): 3 s on 4 vCPUs (AMD EPYC).", "phonopy, phonon dispersion from given force constants (10 atoms): 2 s on 4 vCPUs (AMD EPYC).", "Together these used 21 vCPU-hours."]}}